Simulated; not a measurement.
{"formula": "MgZnS2", "space_group": "Pmc2_1", "property": "effective masses", "method": {"name": "r²SCAN without spin–orbit coupling or phonons, as the bare bands' conductivity masses, averaged over each edge's carriers at 300 K", "program": "The DFT code and BoltzTraP2 26.3.1", "known_error": "In our tests against HSE06 with spin–orbit coupling, r²SCAN's mean masses were 8% off for the electrons of 12 semiconductors and 13% off for the holes of nine, which were mostly too light."}, "notes": ["A carrier's mass is the harmonic mean over directions.", "The distance to the next band is the least at one k-point, among the states within 0.1 eV of the edge.", "The remaining notes are on the crystal's structure and ground state.", "The gap in r²SCAN is typically 20 to 30% too narrow, by our tests."], "structure": {"cell": {"a": 3.906, "b": 6.795, "c": 6.368}, "sites": [["Mg", "2a", 0, 0.1708, 0], ["Zn", "2b", 0.5, 0.336, 0.5], ["S", "2a", 0, 0.1737, 0.3853], ["S", "2b", 0.5, 0.3434, 0.8679]], "relaxed_in": "r²SCAN", "starting_structure": "a calculated one from the Alexandria database"}, "values": {"electron_mass_mₑ": 0.25, "electron_masses_by_direction_mₑ": {"along a": 0.22, "along c": 0.27, "along b": 0.28}, "electron_density_of_states_mass_mₑ": 0.25, "effective_density_of_conduction_states_at_300_K_per_cm3": 3.1e+18, "conduction_bottom_at": "Γ", "distance_to_the_next_conduction_band_eV": 0.82, "hole_mass_mₑ": 1.7, "hole_masses_by_direction_mₑ": {"along a": 1.5, "along c": 1.6, "along b": 2.0}, "hole_density_of_states_mass_mₑ": 3.1, "effective_density_of_valence_states_at_300_K_per_cm3": 1.4e+20, "valence_top_at": "Γ", "distance_to_the_next_valence_band_eV": 0.0}, "ground_state": {"method": "r²SCAN", "program": "dft", "energy_above_hull_meV_per_atom": 26, "magnetic_order": "none"}, "notes_on_the_results": {"notes": ["Two bands meet at the valence top."]}, "run_times": {"this_property": ["r²SCAN single point with band energies, 2 runs (8 atoms, 54 k-points): 15 s (bands at 69 k-points) and 17 s (bands at 88 k-points) on 4 vCPUs (AMD EPYC).", "r²SCAN single point with band energies, 4 runs (8 atoms, 54 k-points): from 8 s (bands at 250 k-points) to 11 s (bands at 320 k-points) on 16 vCPUs (AMD EPYC), summing to 38 s.", "BoltzTraP2, band interpolation and Boltzmann transport (8 atoms, 5 bands, 563 irreducible k-points): 31 s on 4 vCPUs (Intel Xeon).", "Together these used 14 vCPU-minutes."]}}